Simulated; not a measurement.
{"step": "MoCpN* + H* → MoN* + CpH*", "abbreviations": {"CpH": "cyclopentadiene, C5H6", "Cp": "cyclopentadienyl, C5H5"}, "face": "β-Mo₂N(001)", "about": "Part of a network of reactions for the thermal atomic layer deposition of Mo2N on itself. The slab was cut from the crystal at rev-vdW-DF2's lattice (a = 4.244, c = 7.987 Å), and is 10.3 Å thick, with its lowest 67% of atoms held and Mo and N outermost. In rev-vdW-DF2 it had the lowest surface energy of 12 endings with the film's own formula, of 8 low-index faces that aren't polar, each in its smallest cell. In rev-vdW-DF2's tests of this slab with Cl, CO and an adatom, a finer k-mesh than the energies' moved an energy of adsorption by up to 0.03 eV (1.3%), a wider cell (where the site was the same) by 0.01 eV (0.4%), and more held layers by 0.01 eV (0.6%), where the percentages are of those energies' mean size. In rev-vdW-DF2 3.5% of the bulk crystal's phonon modes are imaginary, down to 125i cm⁻¹, so it may distort, though this slab didn't. By that functional's static energies this ending would take up more N wherever the film is stable, so a lone fragment here binds to a face that would probably be partly covered. Vibrations are taken on a rigid slab, so by the reduced mass the stretch of a bond to one of its N, other than H's, can be a quarter or more too low. The film is taken to be this form of the crystal, though it may grow in another, or be amorphous.", "method": "Plane-wave PAW DFT in our DFT code. rev-vdW-DF2 made the structures and vibrations, from starts that learned potentials proposed, and r²SCAN+rVV10, optB88-vdW and RPBE are single points on those structures. optB88-vdW is close kin to rev-vdW-DF2, so their agreement shows little, and RPBE has no dispersion, so it binds large fragments too weakly. A star marks what is adsorbed. Each fragment is alone in its cell on a clean face, where a film that grows is crowded and rough. Energies are electronic, with no zero-point energy unless they say so. The slab is Mo72N36, with its lowest 72 atoms held, in a cell of 1.08 nm² by 27.5 Å, with a dipole correction. Its k-mesh is 2×2 shifted for structures and 3×3 shifted for energies, which are extrapolated from a Gaussian smearing of 0.2 eV. Each energy had a search for lower electronic states. rev-vdW-DF2's also tested for a magnet, and the other methods have spin only where it found one. Wavenumbers are with the slab held still, so by the reduced mass the stretch of a bond to one of its atoms is too low, by up to about half where that atom is much the lighter. Reactants and products are each at their lowest found, and apart, from runs that aren't among those timed here. Atoms count as bonded within 1.22 times the sum of their covalent radii plus 0.1 Å, and hollows of different stacking aren't told apart.", "search": "The learned potential PET-MAD began 64 scans, and refined the lowest. DFT tried 1 of the lowest paths, and a lower one may exist. Moves between sites and conformers are taken to be faster than the step. One calculator jumped between all these structures, which is the likely cause of any warning on its trajectory's energy.", "known_errors": ["Against 15 barriers of small molecules on Ru, Rh, Ir and NiAl, derived from measurements (three are those of functionals that match molecular beams, one of them RPBE), the mean absolute error was 0.41 eV (46% of the mean size) in rev-vdW-DF2, 0.50 (55%) in r²SCAN+rVV10, 0.35 (39%) in optB88-vdW and 0.16 (18%) in RPBE. On average rev-vdW-DF2 put the 7 from the gas 0.56 eV (77%) too low, the 5 splittings on the surface 0.29 eV (31%) too low and the 3 recombinations 0.28 eV (22%) too high. In rev-vdW-DF2, 29 differences between them of over 0.2 eV (0.87 on average) were 58% off, and 86% had the right sign. So rev-vdW-DF2 missed our pass mark (0.2 eV and 25%, with differences under 50% off and 85% right in sign). RPBE met it. Trends between faces are barely tested. No measured case had a halogen, a precursor or a large ligand, or was on Mo or a silicide.", "In all 26 whole reactions that were checked against tabulated enthalpies (of metal halides, carbonyls and RuO₄), all four methods put the way from the gaseous precursor to the film too far uphill, by a mean 1.6 to 1.9 eV a molecule (47% to 57% of the mean size). Their spread doesn't show this error, and how it's shared among the steps is unknown.", "A random 162 steps were searched again on PET-MAD alone, about three times as hard and from another seed. In rev-vdW-DF2 its top was over 0.1 eV lower (about 14% of a typical barrier) in 24, and that much higher in 11. Only 10 of the lower ones were converged saddles that lead to the products, and those were at most 0.5 eV lower.", "As a test of the program alone, VASP made r²SCAN+rVV10 single points on the same structures for 1099 steps of smaller fragments without spin. Its barriers differed from our DFT code's by a mean 0.004 eV (0.6% of their mean size), and by at most 0.03."], "outcome": "On the lowest proposed path DFT couldn't converge this step's saddle, so the barrier is only an estimate, which may be too high or too low. The top is no stationary point: DFT relaxed it with its reacting coordinates held where PET-MAD's path was highest, and with springs on any other bond within the adsorbate that was about to part. ", "reaction_energy_eV": {"rev-vdW-DF2": 0.52, "r²SCAN+rVV10": 0.56, "optB88-vdW": 0.51, "RPBE": 0.98, "range": "0.47 eV, 73% of their mean size (0.05 eV without RPBE)", "signs": "agree"}, "in_rev-vdW-DF2": {"apart": {"MoCpN*": "Mo to 4 Mo; C to 1 Mo; N to 1 Mo", "H*": "H to 4 Mo", "MoN*": "Mo to 4 Mo; N to 2 Mo", "CpH*": "C to 2 Mo (×2); H to 1 Mo (×2); C to 1 Mo (×2)"}, "at_the_top": {"bonds_to_the_slab_Å": {"Mo1–N(s)": [1.99], "Mo1–Mo(s)": [2.62, 2.7, 2.88, 2.92], "C2–Mo(s)": [2.31], "C8–Mo(s)": [2.33], "N12–Mo(s)": [2.05, 2.08]}, "own_bonds_Å": {"C2–C4": 1.47, "C4–C6": 1.38, "C6–C8": 1.46, "C2–C10": 1.54, "C8–C10": 1.54, "Mo1–N12": 1.93, "Mo1–H13": 2.13}, "bader_charge_e": -1.1, "bader_charges_e": {"Mo1": 0.71, "C2": -0.22, "C4": -0.08, "C6": -0.05, "C8": -0.24, "C10": 0.01, "N12": -1.17}, "work_function_eV": {"clean": 4.15, "with_it": 4.03}, "d_band_centre_of_the_bonded_atoms_when_clean_eV": -0.3, "largest_move_of_a_slab_atom_Å": 0.49, "structure_Å": "Mo1 0.00 0.00 1.48; C2 -1.32 -3.90 2.02; H3 -2.30 -3.54 2.35; C4 -0.88 -5.20 2.54; H5 -1.55 -6.02 2.81; C6 0.50 -5.24 2.59; H7 1.10 -6.10 2.88; C8 1.06 -3.98 2.10; H9 2.04 -3.68 2.51; C10 -0.11 -3.00 2.33; H11 -0.14 -2.67 3.40; N12 -0.08 1.92 1.32; H13 -0.06 -2.12 1.64; Mo(s) 1.48 -1.14 -0.35; Mo(s) -1.48 1.88 -0.19; N(s) -0.10 0.26 -0.49; Mo(s) 1.39 1.93 -0.15; Mo(s) -1.72 -1.16 -0.24; Mo(s) -1.59 -4.15 -0.26; Mo(s) 1.41 -4.14 -0.19"}}, "run_times": ["a search for a fragment's poses with the learned potential PET-MAD (120 atoms): 883 s on 16 vCPUs (AMD EPYC).", "a search for a step's saddles with the learned potential PET-MAD (121 atoms): 5,720 s on 16 vCPUs (AMD EPYC).", "rev-vdW-DF2 search for a saddle and its ends in our DFT code, with the learned potential PET-MAD choosing the steps (121 atoms): 21,329 s on 16 vCPUs (Intel Xeon).", "rev-vdW-DF2 relaxation of a slab in our DFT code (108 atoms): 56 s on 16 vCPUs (AMD EPYC).", "rev-vdW-DF2 single point on a slab in our DFT code, with a search for lower electronic states, 3 runs (108 to 121 atoms): 31 to 1,487 s each on 16 vCPUs (AMD EPYC, Intel Xeon).", "r²SCAN+rVV10 single point on a slab in our DFT code, with a search for lower electronic states, 2 runs (108 to 121 atoms): 227 to 413 s each on 16 vCPUs (AMD EPYC, Intel Xeon).", "optB88-vdW single point on a slab in our DFT code, with a search for lower electronic states, 2 runs (108 to 121 atoms): 95 to 129 s each on 16 vCPUs (Intel Xeon).", "RPBE single point on a slab in our DFT code, with a search for lower electronic states, 2 runs (108 to 121 atoms): 122 to 146 s each on 16 vCPUs (Intel Xeon).", "rev-vdW-DF2 force constants of an adsorbate by finite differences in our DFT code, 3 runs (121 atoms): 546 to 1,107 s each on 16 vCPUs (AMD EPYC, Intel Xeon)."]}